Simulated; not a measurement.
{"formula": "LuV0.5Co0.5O3", "space_group": "Pnma", "property": "random alloy", "of": {"alloy": "LuV1-xCoxO3", "x": 0.5}, "method": {"name": "r²SCAN+U (U = 2.3 eV on Co and 1 eV on V) on a special quasirandom cell of 80 atoms, at 0 K and without the entropy of mixing; the gap is HSE06's without spin–orbit coupling, from that cell's highest filled level to its lowest empty one", "program": "The DFT code, and icet 4.0 for the arrangement", "known_error": "In our tests on 44 magnetic insulators of 3d metals, HSE06 missed the measured gap, mostly an edge of absorption, by 0.7 eV on average, and was usually too wide."}, "notes": ["The gap is that of one small arrangement, whose outermost levels may lie on a few atoms, so it can differ in a larger cell.", "r²SCAN+U can choose the wrong magnetic order for an end member, or give one to a crystal that really has none.", "The distances are means over each shared site's 6 nearest atoms.", "The formation energy is relative to hcp Lu (ferromagnetic in r²SCAN, unlike the real metal; the moments lower that metal by about 25 meV per Lu atom), Co's fitted energy, V's fitted energy and O₂'s fitted energy."], "caution": "Some of these results are doubtful; see the notes after them.", "structure": {"cell": {"a": 5.548, "b": 7.455, "c": 5.147}, "sites": [["Lu", "4c", 0.0754, 0.25, 0.4778], [{"V": 0.5, "Co": 0.5}, "4a", 0, 0, 0], ["O", "4c", 0.4557, 0.25, 0.6197], ["O", "8d", 0.1926, 0.5596, 0.6877]], "relaxed_in": "r²SCAN+U", "starting_structure": "one between the relaxed LuVO3 and LuCoO3, both begun in the structure of LuVO3, which is a calculated one from the Materials Project"}, "values": {"band_gap_eV": 2.0, "mixing_energy_meV_per_atom": -40.6, "interaction_parameter_eV_per_shared_site": -0.811, "formation_energy_eV_per_atom": -2.952, "net_spin_moment_μB_per_atom": 0.15, "mean_sizes_of_spin_moments_in_atomic_spheres_μB": {"Co": 1.31, "V": 1.14}, "density_g_per_cm3": 8.67, "volume_Å3_per_atom": 10.65, "volume_above_vegards_law_percent": 2.0, "mean_nearest_neighbour_distances_Å": {"V–O": 1.97, "Co–O": 2.01}}, "ground_state": {"method": "r²SCAN+U", "program": "dft", "energy_above_hull_meV_per_atom": 65}, "notes_on_the_results": {"notes": ["Those differ slightly, which adds to the error of any difference between the runs, and can by itself fail a check.", "Among measured and predicted phases the hull is of LuVO4 (I4_1/amd), Lu2O3 (Ia-3), CoO (P6_3mc) and Co, and lies 106 meV per atom below the end members in this structure, from which the mixing energy is taken.", "The cell's spins were started in the ferromagnetic order that was found for LuVO3, with its ions' orbitals filled as in the end members. No other start was tried, so a lower state may exist, and a real alloy's spins may be disordered. The mixing energy is taken from each end member's own lowest state, which for LuCoO3 has no moments.", "Of its spins, 2 of the 4 on Co ended against the net moment, and none had turned over.", "The structure is the supercell's average, in LuVO3's symmetry, and the atoms lie up to 0.15 Å from its sites. A learned potential took the relaxation's first steps, and DFT finished it.", "The CoO on the hull lies 4 meV per atom below its usual form, which is in space group Fm-3m (COD 1533087).", "The lowest calculated mixture of competing phases rests on the fitted energy of Co, with which that metal's compounds are usually off by 0.1 eV for each of its atoms, and seldom by over 0.3. Alloys and other metal-rich compounds of Co are left out in r²SCAN+U, and one of them might lower the mixture."]}, "run_times": {"this_property": ["r²SCAN+U single point, 14 runs (20 atoms): from 8 s (24 k-points, spin-polarised, light settings) to 52 s (180 k-points, spin-polarised) on 4 vCPUs, summing to 6.1 min.", "r²SCAN+U single point, 17 runs (spin-polarised): from 15 s (20 atoms, 54 k-points, light settings) to 63 s (40 atoms, 96 k-points) on 16 vCPUs (AMD EPYC), summing to 8.3 min.", "r²SCAN+U search for the lowest filling of the orbitals, 4 runs (20 atoms, 18 k-points, spin-polarised, light settings): 2.2 to 28 min each on 4 vCPUs (Intel Xeon), summing to 60 min.", "r²SCAN+U relaxation (20 atoms, 90 k-points, spin-polarised, 9 steps): 2.0 min on 4 vCPUs (AMD EPYC 9R45).", "r²SCAN+U relaxation, 2 runs (spin-polarised, 4 steps): 45 s (20 atoms, 192 k-points) and 65 s (40 atoms, 3×3×3 k-mesh) on 16 vCPUs (AMD EPYC).", "r²SCAN+U single point with band energies, 3 runs (20 atoms, 192 k-points, spin-polarised): from 30 s (bands at 7 k-points) to 2.5 min (bands at 74 k-points) on 4 vCPUs, summing to 4.3 min.", "The learned potential PET-OMat, first guess at the structure, which DFT may not use (20 atoms): 9 s on 4 vCPUs (AMD EPYC).", "r²SCAN+U single point, 10 runs (20 atoms): from 19 s (54 k-points, light settings) to 2.1 min (54 k-points, spin-polarised) on 4 vCPUs (Intel Xeon), summing to 11 min.", "r²SCAN+U single point, 10 runs (spin-polarised): from 10 s (20 atoms, 120 k-points, light settings) to 9.3 min (80 atoms, 48 k-points) on 16 vCPUs, summing to 16 min.", "r²SCAN+U relaxation, 6 runs: from 35 s (20 atoms, 200 k-points, 5 steps) to 18 min (80 atoms, 48 k-points, spin-polarised, 8 steps) on 16 vCPUs, summing to 26 min.", "r²SCAN+U single point with band energies, 5 runs: from 13 s (20 atoms, 200 k-points, bands at 53 k-points) to 12 min (80 atoms, 48 k-points, bands at 63 k-points, spin-polarised) on 16 vCPUs, summing to 34 min.", "r²SCAN+U single point with band energies (20 atoms, 200 k-points, bands at 7 k-points): 62 s on 4 vCPUs (Intel Xeon).", "The learned potential PET-OMat, relaxations of the shaken end members, with the choice of their supercell (80 atoms): 39 s on 4 vCPUs (AMD EPYC).", "icet and the learned potential PET-OMat, search for a special quasirandom structure, and its relaxation to start DFT from (80 atoms): 74 s on 4 vCPUs (AMD EPYC).", "r²SCAN+U relaxation, with its SCF unconverged, 3 runs (80 atoms, 3×3×3 k-mesh, spin-polarised): 39 to 85 min each on 16 vCPUs, summing to 2.9 h.", "r²SCAN+U relaxation, unconverged, 2 runs (80 atoms, 3×3×3 k-mesh, spin-polarised, 6 steps): 3.5 to 4.8 h each on 32 vCPUs (Intel Xeon).", "r²SCAN+U relaxation, unconverged (80 atoms, 3×3×3 k-mesh, spin-polarised, 7 steps): 18 min on 16 vCPUs (Intel Xeon).", "r²SCAN+U relaxation (80 atoms, 3×3×3 k-mesh, spin-polarised, 5 steps): 2.5 h on 32 vCPUs (Intel Xeon).", "HSE06 single point (80 atoms, 8 k-points, spin-polarised): 14 min on 32 vCPUs (Intel Xeon).", "Together these used 435 vCPU-hours.", "Its runs, timed or not, include those on its pure end members."]}}